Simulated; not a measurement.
{"formula": "NaZn(OH)3·3H2O", "space_group": "P-1", "property": "effective masses", "method": {"name": "r²SCAN+rVV10 without spin–orbit coupling or phonons, as the bare bands' conductivity masses, averaged over each edge's carriers at 300 K", "program": "The DFT code and BoltzTraP2 26.3.1", "known_error": "We have no test on bands as narrow as its holes', whose masses depend strongly on the functional, and whose real carriers often hop as small polarons, while in our tests the electrons' masses of 12 semiconductors were 8% off HSE06's."}, "notes": ["A carrier's mass is the harmonic mean over directions.", "The distance to the next band is the least at one k-point, among the states within 0.1 eV of the edge.", "Values are capped at 50 mₑ. A heavier mass is only rough, and the interpolation's noise can make it far too light.", "Coordinates of k are in the reciprocal axes of the conventional cell.", "The remaining notes are on the crystal's structure and ground state.", "The gap in r²SCAN+rVV10 is typically 20 to 30% too narrow, by our tests."], "values": {"electron_mass_mₑ": 0.52, "electron_masses_by_direction_mₑ": {"at 5° from a": 0.46, "at 9° from the normal to the ac plane": 0.55, "at 11° from c": 0.56}, "electron_density_of_states_mass_mₑ": 0.51, "effective_density_of_conduction_states_at_300_K_per_cm3": 9.2e+18, "conduction_bottom_at": "Γ", "distance_to_the_next_conduction_band_eV": 1.35, "hole_mass_mₑ": 5.4, "hole_masses_by_direction_mₑ": {"at 21° from a": 2.7, "at 3° from [110]": 6.0, "normal to the ab plane": "over 50"}, "hole_density_of_states_mass_mₑ": 5.5, "effective_density_of_valence_states_at_300_K_per_cm3": 3.2e+20, "valence_top_at": "zone-boundary point k = (0, 0, 0.5)", "distance_to_the_next_valence_band_eV": 0.03}, "structure": {"cell": {"a": 3.275, "b": 7.987, "c": 10.996, "alpha": 94.8, "beta": 97.84, "gamma": 94.31}, "sites": [["Na", "2i", 0.1912, 0.2143, 0.2737], ["Zn", "2i", 0.2321, 0.4131, 0.8268], ["O", "2i", 0.1507, 0.3361, 0.649], ["O", "2i", 0.2455, 0.9774, 0.3772], ["O", "2i", 0.2346, 0.6625, 0.5934], ["O", "2i", 0.2344, 0.4533, 0.1501], ["O", "2i", 0.2222, 0.2295, 0.9336], ["O", "2i", 0.3872, 0.8995, 0.8626], ["H", "2i", 0.0651, 0.8121, 0.071], ["H", "2i", 0.1119, 0.8611, 0.3652], ["H", "2i", 0.0979, 0.6699, 0.5093], ["H", "2i", 0.1961, 0.5423, 0.607], ["H", "2i", 0.1995, 0.3813, 0.0722], ["H", "2i", 0.3409, 0.0181, 0.8821], ["H", "2i", 0.5317, 0.9711, 0.4111], ["H", "2i", 0.42, 0.3134, 0.6285], ["H", "2i", 0.5242, 0.8585, 0.9382]], "relaxed_in": "r²SCAN+rVV10", "starting_structure": "a calculated one from the Materials Project"}, "ground_state": {"method": "r²SCAN+rVV10", "program": "dft", "energy_above_hull_meV_per_atom": 8, "magnetic_order": "none"}, "notes_on_the_results": {"notes": ["Holes, whose edge lies at the zone-boundary point k = (0, 0, 0.5): 2.73 mₑ at 21° from a, 6.02 at 3° from [110] and 52 normal to the ab plane, with a harmonic mean of 5.43. Their density-of-states mass, with all bands and valleys, is 5.48 mₑ. At the edge's own wavevector, the next band lies 0.05 eV lower. Among the states within 0.1 eV of the edge, that vertical distance falls to about 0.03 eV."]}, "run_times": {"this_property": ["r²SCAN+rVV10 single point with band energies, 5 runs (34 atoms, 32 k-points): from 12 s (bands at 106 k-points) to 19 s (bands at 320 k-points) on 16 vCPUs (AMD EPYC), summing to 76 s.", "BoltzTraP2, band interpolation and Boltzmann transport (34 atoms, 6 bands, 557 irreducible k-points): 7 s on 4 vCPUs (AMD EPYC).", "Together these used 21 vCPU-minutes."]}}